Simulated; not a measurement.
{"formula": "Y2NiPdO6", "space_group": "P2_1/c", "property": "lattice thermal conductivity", "of": {"temperature_K": 600}, "method": {"name": "the phonons' Boltzmann equation with three-phonon, four-phonon and isotope scattering but none by spins, and wave-like tunnelling between branches, on forces from r²SCAN+U", "program": "The DFT code, phono3py 4.13 and FourPhonon 1.3, with our own scripts for the force constants", "known_error": "In our test of r²SCAN near 300 K on 7 crystals with such strongly damped phonons, it was typically a factor of 1.4 from the measured value, and mostly too low. None of those was a metal or a magnet, or held hydrogen."}, "notes": ["Ni and Pd are ordered here on sites with like surroundings, over which a real sample may mix them at random. The conductivity is the ordered model's. Scattering by disorder is left out, so the disordered alloy's may be several times lower, above all where it mixes unlike masses.", "The conductivity is a mean over directions, for the perfect lattice as it is at 0 K, whether or not that survives to this temperature.", "The force constants were fitted to the forces in 36 randomly displaced supercells, with Born charges found by perturbation theory with PBEsol+U, on the crystal as relaxed in that, with a U of 6.2 eV on Ni.", "The forces are those of the antiferromagnetic state that was calculated, at 0 K. Heat that the spins carry is left out, and so is their scattering of phonons. That scattering would lower the lattice's part, above all where the spins are disordered. In our test at 300 K, MnF₂, MnO and MnTe, and NiO and Fe₂O₃ with a U, came out at 0.7 to 1.4 times their measured conductivities, but Cr₂O₃ at 3.4 times.", "The strongest bonds set the cubic forces' share, which says little of a loosely held atom.", "The carriers' medians are weighted by the heat that each mode carries, and that of the free path needn't be the product of the other two. These medians follow whichever modes still carry the heat, so more scattering can raise them.", "Branches are counted from the lowest at each wavevector.", "The phonons' mesh has 315 wavevectors, and a listed mode's share of the heat is that of all its equivalent wavevectors together. The modes nearest Γ also stand for the longer waves that the mesh misses, so their shares, and those of the lowest frequencies, depend on the mesh. The four-phonon rates are sampled at random, so the lifetime and share of a mode that is scattered mostly that way can be far off.", "Tunnelling between branches is in the conductivity, and is left out of the shares of the heat and of the medians.", "An element's sites are numbered in the order in which the structure lists them.", "The heat capacity and the diffusivity too are the vibrations' alone.", "Wavevectors q are in the reciprocal axes of the conventional cell.", "The remaining notes are on the crystal's structure and ground state.", "In our tests on oxides of divalent Mn or Ni, the gap in r²SCAN with a U was mostly too narrow, by up to 1.8 eV.", "r²SCAN+U can choose the wrong magnetic order, or give one to a crystal that really has none."], "caution": "Some of these results are doubtful; see the notes after them.", "values": {"conductivity_W_per_m_K": 2.7, "conductivity_by_axis_W_per_m_K": {"a": 2.5, "b": 3.1, "c": 2.6}, "isotopically_pure_conductivity_W_per_m_K": 2.8, "conductivity_in_100_nm_grains_W_per_m_K": 2.4, "conductivity_by_axis_within_one_100_nm_grain_W_per_m_K": {"a": 2.2, "b": 2.6, "c": 2.2}, "frequency_below_which_heat_is_carried_in_100_nm_grains_cm-1": {"50%": 80, "90%": 262}, "percent_of_heat_by_the_lowest_three_branches_in_100_nm_grains": 64, "lattice_thermal_diffusivity_mm2_per_s": 0.8, "isochoric_heat_capacity_MJ_per_m3_K": 3.42, "heat_carriers": {"median_free_path_nm": 14, "median_speed_km_per_s": 3.1, "median_lifetime_ps": 3.1, "percent_of_heat_capacity_that_carries_half_the_heat": 0.6}, "frequency_below_which_heat_is_carried_cm-1": {"50%": 70, "90%": 239}, "percent_of_heat_by_frequency_cm-1": {"0 to 50": 26, "50 to 100": 45, "100 to 150": 8, "150 to 200": 8, "200 to 250": 4, "250 to 300": 2, "300 to 350": 1, "350 to 400": 1, "over 400": 5}, "percent_of_heat_by_branch": {"1": 26, "2": 21, "3": 23, "4": 4, "5": 1, "6": 1, "7 to 60": 23}, "modes_that_carry_the_most_heat": [{"branch": 3, "at": "q = (0, 1/7, 0)", "equivalent_wavevectors": 2, "frequency_cm-1": 57, "speed_km_per_s": 6.7, "lifetime_ps": 13, "percent_of_heat": 6.2}, {"branch": 3, "at": "q = (1/9, 0, −1/5)", "equivalent_wavevectors": 2, "frequency_cm-1": 50, "speed_km_per_s": 6.0, "lifetime_ps": 12, "percent_of_heat": 4.0}, {"branch": 3, "at": "q = (0, 1/7, 1/5)", "equivalent_wavevectors": 4, "frequency_cm-1": 83, "speed_km_per_s": 6.4, "lifetime_ps": 4.4, "percent_of_heat": 3.1}, {"branch": 1, "at": "q = (1/9, 1/7, −1/5)", "equivalent_wavevectors": 4, "frequency_cm-1": 36, "speed_km_per_s": 3.1, "lifetime_ps": 14, "percent_of_heat": 2.4}, {"branch": 3, "at": "q = (1/9, 1/7, 0)", "equivalent_wavevectors": 4, "frequency_cm-1": 82, "speed_km_per_s": 6.4, "lifetime_ps": 3.1, "percent_of_heat": 2.2}, {"branch": 3, "at": "q = (1/9, 1/7, −1/5)", "equivalent_wavevectors": 4, "frequency_cm-1": 78, "speed_km_per_s": 6.3, "lifetime_ps": 3.0, "percent_of_heat": 2.1}, {"branch": 3, "at": "q = (0, 0, 1/5)", "equivalent_wavevectors": 2, "frequency_cm-1": 56, "speed_km_per_s": 6.1, "lifetime_ps": 5.2, "percent_of_heat": 1.9}, {"branch": 1, "at": "q = (1/9, 1/7, 0)", "equivalent_wavevectors": 4, "frequency_cm-1": 37, "speed_km_per_s": 3.1, "lifetime_ps": 11, "percent_of_heat": 1.9}], "heat_capacity_weighted_anharmonic_linewidth_percent_of_frequency": 4.3, "cubic_forces_at_classical_thermal_displacements_percent_of_harmonic": 22, "four_phonon_percent_of_heat_carrying_phonons_scattering": 18, "tunnelling_percent_of_conductivity": 23}, "structure": {"cell": {"a": 5.266, "b": 5.668, "c": 9.22, "beta": 124.71}, "sites": [["Y", "4e", 0.2261, 0.0774, 0.7492], ["Ni", "2a", 0, 0, 0], ["Pd", "2d", 0.5, 0, 0.5], ["O", "4e", 0.1304, 0.1909, 0.442], ["O", "4e", 0.2568, 0.6972, 0.4399], ["O", "4e", 0.371, 0.044, 0.2512]], "relaxed_in": "r²SCAN+U (U = 2.4 eV on Ni)", "starting_structure": "a calculated one from the Alexandria database"}, "ground_state": {"method": "r²SCAN+U", "program": "dft", "energy_above_hull_meV_per_atom": 4, "magnetic_order": "antiferromagnetic"}, "notes_on_the_results": {"notes": ["The conductivity would be 21% higher without four-phonon scattering, and unchanged in the relaxation-time approximation.", "Our own correction for the longest sound waves, which phono3py's mesh samples poorly, gives 13% of the conductivity.", "The grains' walls are taken to scatter every phonon. The conductivity in grains includes 0.63 W/(m K) of tunnelling, which was calculated again with the walls' scattering added to the modes' widths. The values by axis within one grain include tunnelling.", "Tunnelling isn't calculated again for the mean values without four-phonon scattering and with one isotope of each element, but is held at 0.63 W/(m K).", "By the fitted force constants, the lowest optical mode at Γ is 87 cm⁻¹, with 56% of its kinetic energy on Y, 23% on O (12% on O1 and 11% on O2) and 16% on Pd; and the lowest mode of the waves that double the cell, at q = (0, 0, 1/2), is 66 cm⁻¹, moving the atoms mostly along a, with 44% of its kinetic energy on Y, 22% on Pd, 22% on O and 12% on Ni. A mode can be low because its atoms are heavy, so these shares needn't show which atom is held most loosely.", "At 600 K its phonons are strongly damped. Heat then also shifts their frequencies, which is left out, and can change the value by a third or more.", "A separate calculation of its harmonic spectrum, by frozen waves, found no imaginary mode at its own wavevectors."]}, "run_times": {"this_property": ["Drawing of randomly displaced supercells: 3 s on 4 vCPUs (Intel Xeon).", "r²SCAN+U single point, 40 runs (spin-polarised): from 43 s (160 atoms, 3 k-points) to 4.8 min (200 atoms, 9 k-points) on 16 vCPUs (AMD EPYC), summing to 87 min.", "PBEsol+U single point, 2 runs (40 atoms, spin-polarised): 15 s (24 k-points) and 28 s (96 k-points) on 16 vCPUs (AMD EPYC).", "PBEsol+U relaxation (40 atoms, 24 k-points, spin-polarised, 6 steps): 29 s on 16 vCPUs (AMD EPYC).", "PBEsol+U single point with band energies, 3 runs (40 atoms, 96 k-points, spin-polarised): from 44 s (bands at 10 k-points) to 65 s (bands at 72 k-points) on 16 vCPUs (AMD EPYC), summing to 2.8 min.", "PBEsol+U DFPT permittivity and Born charges with their ground state (40 atoms, 36 k-points, further k-points of its own for the field's response, spin-polarised): 4.7 min on 16 vCPUs (AMD EPYC).", "phono3py and FourPhonon, phonon Boltzmann transport with three-phonon scattering and randomly sampled four-phonon processes, after a fit of force constants to given forces (20 atoms, 315 three-phonon q-points): 6.2 min on 16 vCPUs (AMD EPYC).", "Together these used 27 vCPU-hours."]}}